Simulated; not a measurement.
{"formula": "Mg2GeO4", "space_group": "Imma", "property": "point defect", "of": {"defect": "interstitial Ge"}, "method": {"name": "DD-RSH-CAM supercell at one k-point, with the atoms held where r²SCAN left them after a search in PBEsol, and corrected for its size", "program": "VASP 6.6.1, with our DFT code for the band gap and the permittivities, and pydefect 0.10.1 for the correction"}, "notes": ["Charges from +4 to 0 were calculated, in a supercell of 84 atoms whose images lie 10.2 Å apart. There, at one mean-value k-point, away from Γ, VASP relaxed 19 defect structures with PBEsol, and then, with r²SCAN, the best at each charge that the defect held. A relaxation stops, often at its first step in the second functional, once it is predicted to gain under 4 meV more in the first or 8 meV in the second, and that gain is counted. One that runs out of steps may have up to 50 meV left. The size correction (after Kumagai and Oba) uses a static permittivity of 7.1 to 12.8 by axis.", "Only its likeliest places were calculated, so a lower one may have been missed. Only the nearest neighbours are listed, so longer bonds may be left out.", "In our tests on nine oxides of Zn, Cd or main-group metals, DD-RSH-CAM's gap was always wider than the measured one, by 0.7 eV on average. So this gap may be too wide, and levels may lie nearer one edge or both than is given.", "The remaining notes are on the crystal's structure and ground state.", "The gap in r²SCAN is typically 20 to 30% too narrow, by our tests."], "caution": "Some of these results are doubtful; see the notes after them.", "values": {"host_band_gap_eV": 6.91, "stable_charges": [4, 2, 0], "further_charges_may_be_stable": true, "transition_levels": [{"charges": "+4/+2", "above_valence_band_eV": 4.95, "below_conduction_band_eV": 1.97}, {"charges": "+2/0", "above_valence_band_eV": 5.47, "below_conduction_band_eV": 1.44}]}, "structure": {"cell": {"a": 5.891, "b": 5.871, "c": 8.355}, "sites": [["Mg", "4c", 0.25, 0.25, 0.25], ["Mg", "4e", 0, 0.25, 0.6396], ["Ge", "4a", 0, 0, 0], ["O", "8h", 0, 0.0141, 0.2208], ["O", "8i", 0.2221, 0.25, 0.0007]], "relaxed_in": "r²SCAN", "starting_structure": "a guess, made by putting other elements into another crystal's structure, and relaxing or resizing it with learned potentials"}, "ground_state": {"method": "r²SCAN", "program": "our DFT code", "energy_above_hull_meV_per_atom": 52, "magnetic_order": "none"}, "notes_on_the_results": {"notes": ["VASP then ran DD-RSH-CAM on five of the defect's structures and on the perfect cell, with the atoms held. Those are the states that were stable in r²SCAN or might become so, and the hybrid hasn't tested any other charge. The valence-band top is the perfect cell's highest level, moved by r²SCAN's step from its k-point to the true top, and the gap of 6.9 eV is DD-RSH-CAM's by our DFT code. DD-RSH-CAM's share of exact exchange falls from 100% at short range to 32% at long range, which is the inverse of the crystal's electronic permittivity, and is half way between at 0.3 Å.", "As the Fermi level rises through the gap, the defect's charge goes from +4 to +2, then 0. (+4/+2) lies 4.95 eV above the valence-band top and 1.97 eV below the conduction-band bottom. It takes more than one electron at once (negative U), and there the charge +3 lies 0.45 eV higher. (+2/0) lies 5.47 eV above the valence-band top and 1.44 eV below the conduction-band bottom. It takes more than one electron at once (negative U), and there the charge +1 lies 0.69 eV higher. No negative state was found to be stable in the gap.", "Counting from the valence-band top, the study from r²SCAN's energies, in HSE06's gap of 4.9 eV, has (+4/+2) at 3.35 eV; (+2/0) at 4.10 eV. That puts (+4/+2) 1.57 eV and (+2/0) 0.82 eV below HSE06's conduction-band bottom.", "At a charge of +2, it has 3 O at 1.86 to 2.14 Å, and one Mg atom has moved 1.5 Å away from it. At a charge of 0, it has 2 O at 1.84 to 2.24 Å, and one Mg atom has moved 1.2 Å away from it. At a charge of +4, it has 6 O at 1.90 to 1.96 Å, and 2 Mg atoms have moved 1.4 Å away from it.", "At a charge of 0, DD-RSH-CAM leaves a force of 1.1 eV/Å, net of any in the perfect cell, on an atom, so that state might gain up to some tenths of an eV by relaxing.", "No run was made at a negative charge, since the search stops where PBEsol shows no level of the defect's own for more electrons, so such a state isn't ruled out.", "The remaining notes are on the crystal's structure and ground state.", "The crystal lies 52 meV per atom above another structure of this formula, a measured one (COD 9010486) in space group Fd-3m."], "on_the_method": {"known_error": "This sort of defect wasn't checked systematically, but donors' levels deeper than 0.1 eV were 0.4 eV from measured ones on average, and anion vacancies' 0.2 eV."}}, "run_times": {"this_property": ["Our DFT code, r²SCAN DFPT permittivity and Born charges with their ground state (14 atoms, 72 k-points, further k-points of its own for the field's response): 11 s on 16 vCPUs (AMD EPYC).", "Our DFT code, RPA@r²SCAN dielectric matrix at one q-point with its ground state (14 atoms, 4 k-points, 1,297 empty bands, 150 eV screening cutoff): 10 s on 16 vCPUs (AMD EPYC).", "Our DFT code, DD-RSH-CAM single point (14 atoms, 48 k-points): 15 s on 16 vCPUs (AMD EPYC).", "Our DFT code, DD-RSH-CAM's screened stand-in single point with band energies (14 atoms, 48 k-points, bands at 2 k-points): 31 s on 16 vCPUs (Intel Xeon).", "Our DFT code, r²SCAN single point (14 atoms, 72 k-points): 4 s on 4 vCPUs (AMD EPYC).", "Our DFT code, HSE06 single point with band energies (14 atoms, 48 k-points, bands at 2 k-points): 36 s on 16 vCPUs (AMD EPYC).", "Our DFT code, r²SCAN single point with band energies (14 atoms, 5×5×5 k-mesh, bands at 4 k-points): 5 s on 4 vCPUs (AMD EPYC).", "Our DFT code, r²SCAN DFPT Γ-point phonons, permittivity and Born charges with their ground state (14 atoms, 72 k-points, further k-points of its own for the field's response): 20 s on 16 vCPUs (AMD EPYC).", "pydefect, finite-size charge corrections, 22 runs: 1 to 2 s each on 4 vCPUs, summing to 43 s.", "Its runs, timed or not, include those on the perfect crystal, and the semilocal search for the defect's structures."]}}